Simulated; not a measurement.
{"formula": "CuRh2O4", "space_group": "Fd-3m", "property": "electric field gradients and quadrupole couplings", "method": {"name": "r²SCAN+U (U = 3 eV on Cu)", "program": "dft", "known_error": "In our tests on 74 crystals, none a known magnet or with a U, 83 quadrupole couplings lay typically 10% from the measured ones, but small ones can be far off, and in four salts with nearly degenerate d orbitals Fe's Mössbauer splittings were mostly 1.6 to 3 times too large."}, "notes": ["The gradients are for atoms at rest. Vzz is the tensor's principal value of largest size. A coupling is the size of eQVzz/h, for the isotope's tabulated quadrupole moment Q (Stone, IAEA, INDC(NDS)-0833, 2021).", "The gradients are those of the magnetic state, whose order, uneven filling of the orbitals or slight distortion can give a site a gradient or an asymmetry that the structure's symmetry forbids. Where it makes a site's atoms differ, the largest is given. An NQR line leaves out the hyperfine field of that order, which would split it.", "The remaining notes are on the crystal's structure and ground state.", "A measured crystal that otherwise matches it is reported with a distortion to a lower symmetry, which the calculated one lacks.", "A real form can lie above another if it is made at high pressure or temperature. DFT can also misrank two forms, as r²SCAN puts rutile above anatase, and hcp Co above bcc.", "r²SCAN+U can choose the wrong magnetic order, or give one to a crystal that really has none."], "caution": "Some of these results are doubtful; see the notes after them.", "values": {"sites": {"Cu": {"Vzz_1e21_V_per_m2": 0.0}, "Rh": {"Vzz_1e21_V_per_m2": -2.01, "asymmetry": 0.0}, "O": {"Vzz_1e21_V_per_m2": -0.61, "asymmetry": 0.0, "Vzz_axis": "along ⟨111⟩ (towards a neighbouring Cu)", "isotope": "17O", "quadrupole_coupling_size_MHz": 0.378, "highest_NQR_line_MHz": 0.113}}}, "structure": {"origin_choice": 2, "cell": {"a": 8.531}, "sites": [["Cu", "8a", 0.125, 0.125, 0.125], ["Rh", "16d", 0.5, 0.5, 0.5], ["O", "32e", 0.2626, 0.2626, 0.2626]], "relaxed_in": "r²SCAN+U (U = 3 eV on Cu)", "starting_structure": "a calculated one from the Materials Project"}, "ground_state": {"method": "r²SCAN+U", "program": "dft", "energy_above_hull_meV_per_atom": 36, "magnetic_order": "ferromagnetic", "kind_of_order_is_decided_in_this_method": false}, "notes_on_the_results": {"notes": ["Among the atoms of O, Vzz lies along 4 different directions.", "By Löwdin's projections, O's p orbital along the axis of Vzz holds 1.67 electrons, and the two across it 1.63 each on average. These counts move charge from anions to cations, so they compare only between sites with like neighbours, and to about 0.03 electron. In our tests an imbalance of under 0.2 electron followed the gradient poorly.", "At Rh, a coarser mesh of k-points may change the gradient by up to a quarter, or by 0.04 × 10²¹ V/m² where it is small.", "The remaining notes are on the crystal's structure and ground state.", "Another structure of this formula, one built by analogy with a form of NaRh₂O₄, in space group Pnma, lies 25 meV per atom below the crystal.", "The magnetic order is undecided, since the lowest states are too close to rank with confidence.", "The Cu and Rh ions lie on a symmetry axis and, by a rough count from the net moment, may have their d level partly filled, and no run started from a Jahn–Teller distortion that alternates from ion to ion. So r²SCAN+U could have missed a gap that needs such a distortion, or an order of the orbitals or charges.", "The electrons with a U may settle in several states, and this is the lowest that a search found in this cell.", "The crystal comes out as a metal with its U, which suits insulators: a U favours moments, and an order of charges or orbitals that would open a gap can be missed."]}, "run_times": {"this_property": ["r²SCAN+U single point with electric field gradients (14 atoms, 11×11×11 k-mesh, spin-polarised): 18 s on 16 vCPUs (AMD EPYC).", "r²SCAN+U single point with electric field gradients (14 atoms, 8×8×8 k-mesh, spin-polarised): 28 s on 4 vCPUs (AMD EPYC).", "r²SCAN+U single point (14 atoms, 8×8×8 k-mesh, spin-polarised): 42 s on 4 vCPUs (AMD EPYC).", "Together these used 9.5 vCPU-minutes."]}}